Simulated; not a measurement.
{"formula": "Ta6Cr5Fe", "space_group": "Immm", "property": "relaxed structure and formation energy", "method": {"name": "r²SCAN", "program": "our DFT code", "known_error": "On magnetic metals in our tests, it missed measured formation enthalpies by 0.08 eV per atom and volumes by 2% on average. Its competing phases and elements may have used any of our builds. Put on one zero, their energies agreed within 0.13 meV per atom in nine of ten, but about one magnetic run in fifty ended in another state."}, "notes": ["A learned potential took the relaxation's first steps, and DFT finished it. No distortion of lower symmetry was looked for, except any that an order of spins or orbitals brings, so the crystal may be unstable against one.", "The values with spin–orbit coupling rest on a further run, with no atom moved and the spins started along c. All the others leave it out. In our tests on six compounds, our DFT code and VASP differed by 0.01 eV per atom on average in the coupling's effect on the formation energy.", "The hull is built from a list of measured and predicted phases of these elements, in the same method. Most of those were relaxed by a learned potential and then loosely by DFT, which in a few left the potential's cell as it was.", "In our tests the cohesive energies of 22 transition metals missed by 0.4 eV per atom on average, and a compound carries its elements' errors in proportion.", "The states at the Fermi level are averaged over about 0.1 eV.", "A label such as Ta1 counts that element's sites, in the structure's order.", "The formation energy is relative to bcc Ta, antiferromagnetic bcc Cr and ferromagnetic bcc Fe.", "Our list of phases has no other structure of this formula, so none was compared.", "r²SCAN puts the magnetic metals Cr, Fe and Co too low in energy beside many of their compounds, so one that has been made can seem unstable, most of all where that element is among its competing phases. In our tests, the formation energies of CoSb, Co₂P, Zr₂Co, HfCo₂, FeGe, FeSi and Cr₃Si lay about 0.1 to 0.2 eV per atom above measured ones, but those of Pt's alloys with Cr or Fe (CrPt₃, FePt, FePt₃ and Fe₃Pt) lay about as far below.", "r²SCAN can give a metal moments that are too large, or that the real one lacks, and can choose the wrong order."], "structure": {"cell": {"a": 4.373, "b": 6.173, "c": 13.038}, "sites": [["Ta", "4g", 0, 0.2512, 0], ["Ta", "8l", 0, 0.2496, 0.3336], ["Cr", "2b", 0, 0.5, 0.5], ["Cr", "4i", 0, 0, 0.1657], ["Cr", "4j", 0.5, 0, 0.3328], ["Fe", "2c", 0.5, 0.5, 0]], "relaxed_in": "r²SCAN", "before_relaxation": {"source": "a guess, made by putting other elements into a known structure and scaling its cell", "space_group": "Immm", "cell": {"a": 4.324, "b": 6.121, "c": 13.033}, "sites": [["Ta", "4g", 0, 0.2533, 0], ["Ta", "8l", 0, 0.2485, 0.335], ["Cr", "2b", 0, 0.5, 0.5], ["Cr", "4i", 0, 0, 0.1667], ["Cr", "4j", 0.5, 0, 0.3351], ["Fe", "2c", 0.5, 0.5, 0]]}}, "values": {"formation_energy_eV_per_atom": 0.052, "energy_above_hull_meV_per_atom": 72, "cohesive_energy_eV_per_atom": 5.77, "band_gap_eV": 0.0, "states_at_fermi_level_per_eV_per_atom": 0.64, "unenhanced_sommerfeld_coefficient_mJ_per_K2_per_mol_of_atoms": 1.51, "density_g_per_cm3": 13.22, "volume_Å3_per_atom": 14.66, "magnetic_order": "ferrimagnetic", "kind_of_order_is_decided_in_this_method": true, "net_moment_μB_per_formula_unit": 3.05, "formation_energy_with_spin_orbit_eV_per_atom": 0.04, "band_gap_with_spin_orbit_eV": 0.0, "states_at_fermi_level_with_spin_orbit_per_eV_per_atom": 0.61, "dimensions_of_bonding": 3, "is_polar": false, "nearest_neighbours_Å": {"Ta–Cr": 2.66, "Ta–Fe": 2.66}, "neighbours": {"Ta1": "6 Cr (2 at 2.66, 2 at 2.67 and 2 at 2.68 Å), 2 Fe at 2.67 Å and 6 Ta (1 at 3.07, 4 at 3.08 and 1 at 3.10 Å)", "Ta2": "1 Fe at 2.66 Å, 7 Cr (2 at 2.66, 2 at 2.67 and 3 at 2.68 Å) and 6 Ta (3 at 3.08 and 3 at 3.09 Å)", "Cr1": "8 Ta (4 at 2.66 and 4 at 2.68 Å), 4 Cr at 3.07 Å and 2 Fe at 3.09 Å", "Cr2": "8 Ta (2 at 2.66 and 6 at 2.68 Å) and 6 Cr (2 at 3.07 and 4 at 3.09 Å)", "Cr3": "8 Ta (2 at 2.66 and 6 at 2.67 Å), 4 Cr at 3.09 Å and 2 Fe at 3.09 Å", "Fe": "8 Ta (4 at 2.66 and 4 at 2.67 Å) and 6 Cr at 3.09 Å"}, "lowest_mixture_of_other_formulas": [{"formula": "Cr", "share_of_atoms": 0.417}, {"formula": "Ta", "space_group": "P-42_1m", "share_of_atoms": 0.403, "formation_energy_eV_per_atom": -0.01, "lies_below_the_elements_reference": true, "structure_is_from": "the Materials Project"}, {"formula": "Ta7Fe6", "space_group": "R-3m", "share_of_atoms": 0.181, "formation_energy_eV_per_atom": -0.089, "structure_is_from": "the Materials Project"}], "energy_above_that_mixture_meV_per_atom": 72}, "run_times": {"relaxation_and_ground_state": ["The learned potential PET-OMat, first guess at the structure, which DFT may not use (12 atoms): 10 s on 4 vCPUs (AMD EPYC).", "Our DFT code, r²SCAN single point, 2 runs (12 atoms, spin-polarised): 53 s (160 k-points, light settings) and 2.4 min (48 k-points) on 4 vCPUs (AMD EPYC).", "Our DFT code, r²SCAN single point (12 atoms, 200 k-points, spin-polarised, light settings): 1.8 min on 16 vCPUs (AMD EPYC).", "Our DFT code, r²SCAN relaxation, 4 runs (spin-polarised): from 21 s (12 atoms, 240 k-points, 5 steps) to 91 s (24 atoms, 240 k-points, 4 steps) on 16 vCPUs (AMD EPYC), summing to 2.9 min.", "Our DFT code, r²SCAN single point, 28 runs (12 atoms, light settings): from 10 s (200 k-points) to 68 s (200 k-points, spin-polarised) on 4 vCPUs, summing to 18 min.", "Our DFT code, r²SCAN single point, 24 runs (spin-polarised): from 11 s (24 atoms, 100 k-points, light settings) to 1.7 min (24 atoms, 120 k-points, light settings) on 16 vCPUs (AMD EPYC), summing to 16 min.", "Our DFT code, r²SCAN relaxation (12 atoms, 192 k-points, spin-polarised, 8 steps): 3.4 min on 16 vCPUs (AMD EPYC).", "Our DFT code, r²SCAN single point with band energies (12 atoms, 480 k-points, bands at 220 k-points, spin-polarised): 37 s on 16 vCPUs (AMD EPYC).", "Our DFT code, r²SCAN single point with density of states (12 atoms, 135 k-points, 1,080-point k-mesh for the density of states, spin-polarised): 22 s on 16 vCPUs (AMD EPYC).", "Our DFT code, r²SCAN+SOC single point with density of states (12 atoms, 135 k-points, 1,080-point k-mesh for the density of states): 70 s on 16 vCPUs (AMD EPYC).", "Together these used 8.5 vCPU-hours."]}}